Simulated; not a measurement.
{"material": "amorphous Hf₆₀Ti₄₀ oxide", "family": "amorphous high-κ oxides", "design": {"base": "Hf", "second": "Ti", "second_percent": 40, "third": null, "third_percent": 0, "fourth": null, "fourth_percent": 0, "nitrogen": 0}, "nominal_atomic_percent": {"Hf": 20.0, "O": 66.67, "Ti": 13.33}, "method": "The learned potential PET-MAD-S 1.6 cooled 6 melts of about 100 atoms (starting temperature 4100 to 4400 K) at 89 to 97 K/ps, with its pressure corrected to DFT's, to 45% of their starting temperature, and then to 300 K in a few ps. r²SCAN+rVV10 then relaxed each glass's atoms and volume at 0 K. Springs kept the hot anions from pairing. So fast a quench leaves more disorder than a real glass has, and the composition may really crystallise or unmix. VASP then calculated the cells in r²SCAN+rVV10 at one k-point, without spin. A learned potential proposes how the ions follow a strain or a field, and directions in which it slides are pinned. That can leave one cell's modulus a fifth too high. The moduli are Voigt's averages, an upper bound. Neighbours are counted within 1.32 times the cation's usual distance to its three nearest anions, and their means are over the cations. The mean bond length averages each kind of bond's median. The formation energy is from the elements' crystals and molecules, with no correction. The electrons' responses are plain r²SCAN's. The spectrum is of independent electrons on a finer mesh, with the empty bands raised by HSE06's shift. Tauc's line is fitted where α is 30,000 to 200,000 per cm, and no gap is given where it ends well below the cells' lowest transitions. The index is at 633 nm, from ε∞ in a finite field, with that spectrum's dispersion.", "check_against_measurements": {"summary": "Against measurements on dense films and bulk glasses of oxides and oxynitrides, this method's mean error, and its root-mean-square error in a change, were: density 1% low and 5% (45 cases); Young's modulus 18% low and 21% (29 cases); index 1% high and 3% (34 cases); dielectric constant κ 3% low and 37% (76 cases); Tauc gap 13% low and 23% (31 cases, and 1 with no value). Over amorphous materials of all sorts, they were 1% high and 2% for 50 bond lengths, and 1% high and 13% for 53 coordination numbers. No formation energy or thermal conductivity was compared.", "properties": {"density": {"bar": "met", "least_change_taken_as_resolved": "12%"}, "Young's modulus": {"bar": "missed, with an error in a change of 21% (23% among films), against a bar of 11% and 64% for predicting no change", "least_change_taken_as_resolved": "26%"}, "refractive index": {"bar": "missed, with an error in a change of 4.1% among films, against a bar of 3.5% and 19% for predicting no change", "least_change_taken_as_resolved": "7%"}, "dielectric constant κ": {"bar": "missed, with an error in a change of 37% (45% among films), against a bar of 15% and 90% for predicting no change", "least_change_taken_as_resolved": "57%"}, "Tauc gap": {"bar": "missed, with an error in a change of 23%, against a bar of 9% and 39% for predicting no change", "least_change_taken_as_resolved": "26%"}, "mean bond length": {"bar": "missed, with an error in a change of 2.7% among films, against a bar of 2% and 22% for predicting no change", "least_change_taken_as_resolved": "4%"}, "mean coordination number": {"bar": "missed, with an error in a change of 13% (15% among films), against a bar of 10% and 69% for predicting no change", "least_change_taken_as_resolved": "17%"}}}, "density_g_per_cm3": {"mean": 7.339, "standard_error": 0.067, "cells": 6}, "youngs_modulus_gpa": {"mean": 137.531, "standard_error": 7.187, "cells": 6}, "refractive_index": {"mean": 2.201, "standard_error": 0.015, "cells": 4}, "static_dielectric_constant": {"mean": 20.811, "standard_error": 1.23, "cells": 4}, "tauc_gap_ev": {"mean": 4.3, "standard_error": 0.071, "cells": 4}, "mean_coordination": {"mean": 6.11, "standard_error": 0.035, "cells": 6}, "mean_bond_length_angstrom": {"mean": 2.041, "standard_error": 0.003, "cells": 6}, "formation_energy_ev_per_atom": {"mean": -3.556, "standard_error": 0.007, "cells": 6}, "neighbours": {"Hf": {"O": {"number": 6.542, "median_distance_angstrom": 2.103}}, "O": {"Hf": {"number": 1.962, "median_distance_angstrom": 2.103}, "Ti": {"number": 1.092, "median_distance_angstrom": 1.93}}, "Ti": {"O": {"number": 5.462, "median_distance_angstrom": 1.93}}}, "spectrum": {"note": "Near and below the gap it includes the defect states that so fast a quench leaves.", "photon_energy_ev": [3.3, 3.8, 4.3, 4.8, 5.3, 5.8, 6.3, 6.8, 7.3], "epsilon_2": [0.0, 0.0, 0.044, 0.565, 1.96, 3.279, 3.864, 4.091, 4.552]}, "notes_on_the_results": {"remarks": ["HSE06's highest filled and lowest empty levels at Γ, which may be a defect's, lie 4.11, 4.22, 4.39, 3.93 eV apart in the cells. It puts the six levels on each side of the gap 1.22 eV further apart, on average, than r²SCAN does.", "Tauc's line is fitted to the cells' mean r²SCAN spectrum of independent electrons, raised by that much, where α is 30,000 to 200,000 cm⁻¹. α first reaches 10,000 cm⁻¹ at 4.50 eV and 100,000 cm⁻¹ at 5.00 eV.", "The cells' own indices are 2.201, 2.159, 2.212, 2.231, and those cells' mean density is 7.328 g/cm³."]}, "run_times": ["melt and quench on the learned potential PET-MAD-S 1.6, 6 runs (99 to 102 atoms): 3,367 to 4,366 s each on 4 vCPUs (Intel Xeon).", "r²SCAN+rVV10 relaxation in VASP, 6 runs (99 to 102 atoms): 346 to 2,647 s each on 16 vCPUs (AMD EPYC, Intel Xeon).", "r²SCAN response to a field in VASP, 4 runs (99 to 102 atoms): 944 to 1,844 s each on 16 vCPUs (AMD EPYC, Intel Xeon).", "r²SCAN+rVV10 force constants in VASP, 4 runs (99 to 102 atoms): 697 to 1,982 s each on 16 vCPUs (AMD EPYC, Intel Xeon).", "r²SCAN+rVV10 elastic constants in VASP, 6 runs (99 to 102 atoms): 1,072 to 3,913 s each on 16 vCPUs (AMD EPYC, Intel Xeon).", "HSE06 levels in VASP, 4 runs (99 to 102 atoms): 209 to 369 s each on 16 vCPUs (AMD EPYC, Intel Xeon).", "r²SCAN optical spectrum in VASP, 4 runs (99 to 102 atoms): 543 to 974 s each on 16 vCPUs (AMD EPYC, Intel Xeon)."]}